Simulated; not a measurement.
{"step": "Cu(cod)* → Cu(cyclo[CH2CH2CHCHCH2CHCHCH])* + H*", "abbreviations": {"cod": "1,5-cyclooctadiene, C8H12"}, "face": "Cu(111)", "about": "Part of a network of reactions for the thermal atomic layer deposition of Cu on itself. The slab was cut from the crystal at rev-vdW-DF2's lattice (a = 3.608 Å), and is 6.2 Å thick, with its lowest 50% of atoms held. In rev-vdW-DF2's tests of this slab with Cl, CO and an adatom, a finer k-mesh than the energies' moved an energy of adsorption by up to 0.02 eV (1.4%), a wider cell (where the site was the same) by 0.03 eV (2.2%), and more held layers by 0.04 eV (3.0%), where the percentages are of those energies' mean size.", "method": "Plane-wave PAW DFT in our DFT code. rev-vdW-DF2 made the structures and vibrations, from starts that learned potentials proposed, and r²SCAN+rVV10, optB88-vdW and RPBE are single points on those structures. optB88-vdW is close kin to rev-vdW-DF2, so their agreement shows little, and RPBE has no dispersion, so it binds large fragments too weakly. A star marks what is adsorbed. Each fragment is alone in its cell on a clean face, where a film that grows is crowded and rough. Energies are electronic, with no zero-point energy unless they say so. The slab is Cu64, with its lowest 32 atoms held, in a cell of 0.90 nm² by 25 Å, with a dipole correction. Its k-mesh is 2×2 shifted for structures and 4×4 shifted for energies, which are extrapolated from a Gaussian smearing of 0.2 eV. Each energy had a search for lower electronic states. rev-vdW-DF2's also tested for a magnet, and the other methods have spin only where it found one. Wavenumbers are with the slab held still, so by the reduced mass the stretch of a bond to one of its atoms is too low, by up to about half where that atom is much the lighter. Reactants and products are each at their lowest found, and apart, from runs that aren't among those timed here. Atoms count as bonded within 1.22 times the sum of their covalent radii plus 0.1 Å, and hollows of different stacking aren't told apart.", "search": "The learned potential PET-MAD began 18 scans and 40 guesses with the bonds half made, and refined the lowest, which it also tried at 24 other places. Another learned potential climbed from 32 copies of the lowest tops. DFT tried 3 of the lowest paths, and a lower one may exist. Moves between sites and conformers are taken to be faster than the step. One calculator jumped between all these structures, which is the likely cause of any warning on its trajectory's energy.", "known_errors": ["Against 15 barriers of small molecules on Ru, Rh, Ir and NiAl, derived from measurements (three are those of functionals that match molecular beams, one of them RPBE), the mean absolute error was 0.41 eV (46% of the mean size) in rev-vdW-DF2, 0.50 (55%) in r²SCAN+rVV10, 0.35 (39%) in optB88-vdW and 0.16 (18%) in RPBE. On average rev-vdW-DF2 put the 7 from the gas 0.56 eV (77%) too low, the 5 splittings on the surface 0.29 eV (31%) too low and the 3 recombinations 0.28 eV (22%) too high. In rev-vdW-DF2, 29 differences between them of over 0.2 eV (0.87 on average) were 58% off, and 86% had the right sign. So rev-vdW-DF2 missed our pass mark (0.2 eV and 25%, with differences under 50% off and 85% right in sign). RPBE met it. Trends between faces are barely tested. No measured case had a halogen, a precursor or a large ligand, or was on Mo or a silicide.", "In all 26 whole reactions that were checked against tabulated enthalpies (of metal halides, carbonyls and RuO₄), all four methods put the way from the gaseous precursor to the film too far uphill, by a mean 1.6 to 1.9 eV a molecule (47% to 57% of the mean size). Their spread doesn't show this error, and how it's shared among the steps is unknown.", "A random 162 steps were searched again on PET-MAD alone, about three times as hard and from another seed. In rev-vdW-DF2 its top was over 0.1 eV lower (about 14% of a typical barrier) in 24, and that much higher in 11. Only 10 of the lower ones were converged saddles that lead to the products, and those were at most 0.5 eV lower.", "As a test of the program alone, VASP made r²SCAN+rVV10 single points on the same structures for 1099 steps of smaller fragments without spin. Its barriers differed from our DFT code's by a mean 0.004 eV (0.6% of their mean size), and by at most 0.03."], "outcome": "The top is a saddle that was converged on DFT's forces, with a negative curvature along its mode. DFT relaxations from its two sides gave the structures before and after it. Those could stop at 0.05 eV/Å, so either may be a shelf and no true minimum.", "top_above_the_reactants_eV": {"rev-vdW-DF2": 1.35, "r²SCAN+rVV10": 1.34, "optB88-vdW": 1.41, "RPBE": 1.51, "range": "0.17 eV, 12% of their mean size (0.07 eV without RPBE)"}, "reaction_energy_eV": {"rev-vdW-DF2": 0.87, "r²SCAN+rVV10": 0.77, "optB88-vdW": 0.91, "RPBE": 1.0, "range": "0.23 eV, 26% of their mean size (0.14 eV without RPBE)", "signs": "agree"}, "rates": {"about": "By transition-state theory, at kT/h over the highest in free energy of the top and the two sides, with no tunnelling, diffusion or count of equivalent paths. Where two fragments meet, a constant is per site, and is to be multiplied by both coverages. The adsorbate's atoms vibrate harmonically on a rigid slab, with imaginary modes and those under 50 cm⁻¹ raised to that, which understates the entropy of what is loosely bound.", "°C": [200, 300, 400], "forward": {"rev-vdW-DF2_zero_point_change_to_the_top_eV": -0.19, "rev-vdW-DF2_prefactor_over_the_top_at_300_°C_per_s": "4.9e+12", "log10_rate_constant_per_s": {"rev-vdW-DF2": [0.2, 2.5, 4.0], "r²SCAN+rVV10": [0.3, 2.5, 4.1], "optB88-vdW": [-0.4, 1.9, 3.6], "RPBE": [-1.5, 1.0, 2.8], "range": [1.8, 1.5, 1.3], "range_without_RPBE": [0.7, 0.6, 0.5]}}, "backward": {"rev-vdW-DF2_zero_point_change_to_the_top_eV": -0.02, "rev-vdW-DF2_prefactor_over_the_top_at_300_°C_per_s": "5.7e+12", "log10_rate_constant_per_s": {"rev-vdW-DF2": [7.8, 8.7, 9.3], "r²SCAN+rVV10": [6.9, 8.0, 8.7], "optB88-vdW": [7.6, 8.5, 9.2], "RPBE": [7.5, 8.4, 9.1], "range": [0.9, 0.7, 0.6], "range_without_RPBE": [0.9, 0.7, 0.6]}}}, "in_rev-vdW-DF2": {"apart": {"Cu(cod)*": "Cu to 3 Cu", "Cu(cyclo[CH2CH2CHCHCH2CHCHCH])*": "Cu to 3 Cu", "H*": "H to 3 Cu"}, "along_the_path": {"before": {"eV_against_the_top_on_the_structures_mesh": -1.34, "parting_C9–H10_Å": 1.1, "bonded": "Cu to 3 Cu"}, "top": {"eV_against_the_top_on_the_structures_mesh": 0.0, "parting_C9–H10_Å": 1.77, "bonded": "Cu to 3 Cu; H to 1 Cu"}, "after": {"eV_against_the_top_on_the_structures_mesh": -0.5, "parting_C9–H10_Å": 3.44, "bonded": "Cu to 3 Cu; H to 2 Cu"}}, "at_the_top": {"bonds_to_the_slab_Å": {"Cu1–Cu(s)": [2.44, 2.45, 2.48], "H10–Cu(s)": [1.74]}, "own_bonds_Å": {"Cu1–C2": 2.37, "Cu1–C4": 2.34, "C2–C4": 1.36, "C4–C6": 1.52, "Cu1–C9": 2.32, "C6–C9": 1.52, "Cu1–H10": 1.73, "Cu1–C12": 2.12, "C9–C12": 1.43, "Cu1–C14": 2.3, "C12–C14": 1.39, "C14–C16": 1.52, "C2–C19": 1.5, "C16–C19": 1.53}, "bader_charge_e": 0.22, "bader_charges_e": {"Cu1": 0.34, "C2": -0.08, "C4": -0.09, "C6": 0.06, "C9": -0.09, "C12": -0.09, "C14": -0.1, "C16": 0.06, "C19": 0.05}, "work_function_eV": {"clean": 5.02, "with_it": 3.52}, "d_band_centre_of_the_bonded_atoms_when_clean_eV": -2.44, "largest_move_of_a_slab_atom_Å": 0.09, "wavenumbers_cm-1": "686i 36 46 49 80 86 105 133 159 208 211 268 291 307 318 427 506 535 654 686 708 745 747 817 835 842 892 898 966 972 977 980 1025 1055 1111 1123 1145 1183 1202 1230 1260 1276 1298 1337 1349 1385 1405 1416 1427 1461 1502 1592 2898 2937 2946 2959 2990 2996 2998 3003 3019 3058 3063", "structure_Å": "Cu1 0.00 0.00 1.94; C2 -0.32 -1.86 3.37; H3 -0.44 -2.71 2.69; C4 -1.42 -1.05 3.48; H5 -2.27 -1.33 2.85; C6 -1.63 0.23 4.27; H7 -1.23 0.16 5.30; H8 -2.71 0.40 4.36; C9 -1.00 1.38 3.51; H10 -1.38 1.02 1.82; H11 -1.61 2.28 3.38; C12 0.41 1.54 3.35; H13 0.71 2.42 2.76; C14 1.43 0.63 3.63; H15 2.42 0.91 3.25; C16 1.41 -0.47 4.67; H17 2.42 -0.57 5.08; H18 0.76 -0.18 5.51; C19 0.98 -1.84 4.13; H20 1.76 -2.22 3.44; H21 0.92 -2.58 4.95; Cu(s) -1.42 0.84 0.09; Cu(s) -0.12 -1.41 -0.04; Cu(s) 1.18 0.83 -0.03"}}, "run_times": ["a search for a fragment's poses with the learned potential PET-MAD (85 atoms): 589 s on 16 vCPUs (AMD EPYC).", "a search for a step's saddles with the learned potential PET-MAD (85 atoms): 1,667 s on 16 vCPUs (AMD EPYC).", "rev-vdW-DF2 search for a saddle and its ends in our DFT code, with the learned potential PET-MAD choosing the steps, 2 runs (85 atoms): 743 to 906 s each on 16 vCPUs (AMD EPYC, Intel Xeon).", "rev-vdW-DF2 relaxation of a slab in our DFT code (64 atoms): 33 s on 16 vCPUs (AMD EPYC).", "rev-vdW-DF2 single point on a slab in our DFT code, with a search for lower electronic states, 3 runs (64 to 85 atoms): 22 to 1,831 s each on 16 vCPUs (AMD EPYC, Intel Xeon).", "r²SCAN+rVV10 single point on a slab in our DFT code, with a search for lower electronic states, 2 runs (64 to 85 atoms): 203 to 210 s each on 16 vCPUs (AMD EPYC).", "optB88-vdW single point on a slab in our DFT code, with a search for lower electronic states, 2 runs (64 to 85 atoms): 73 to 208 s each on 16 vCPUs (Intel Xeon).", "RPBE single point on a slab in our DFT code, with a search for lower electronic states, 2 runs (64 to 85 atoms): 50 to 117 s each on 16 vCPUs (AMD EPYC, Intel Xeon).", "searches for saddles and their ends with a learned potential, and not DFT (85 atoms): 23 s on one shared H100.", "rev-vdW-DF2 force constants of an adsorbate by finite differences in our DFT code, 4 runs (85 atoms): 930 to 1,319 s each on 16 vCPUs (Intel Xeon)."]}